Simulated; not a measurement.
{"formula": "Rb2SeCl4", "space_group": "I4/mmm", "property": "effective masses", "method": {"name": "r²SCAN+rVV10 without spin–orbit coupling or phonons, as the bare bands' conductivity masses, averaged over each edge's carriers at 300 K", "program": "The DFT code and BoltzTraP2 26.3.1", "known_error": "We have no test on bands as narrow as its holes', whose masses depend strongly on the functional, and whose real carriers often hop as small polarons, while in our tests the electrons' masses of 12 semiconductors were 8% off HSE06's."}, "notes": ["A carrier's mass is the harmonic mean over directions.", "The distance to the next band is the least at one k-point, among the states within 0.1 eV of the edge.", "Coordinates of k are in the reciprocal axes of the conventional cell.", "The remaining notes are on the crystal's structure and ground state.", "The gap of a halide in r²SCAN+rVV10 is typically 25 to 35% too narrow, by our tests."], "values": {"electron_mass_mₑ": 0.92, "electron_masses_by_direction_mₑ": {"in the ab plane": 0.62, "along c": 25}, "electron_density_of_states_mass_mₑ": 3.8, "effective_density_of_conduction_states_at_300_K_per_cm3": 1.9e+20, "conduction_bottom_at": "near k = (0.52, 0, 0)", "distance_to_the_next_conduction_band_eV": 0.59, "hole_mass_mₑ": 12, "hole_masses_by_direction_mₑ": {"in the ab plane": 9.6, "along c": 32}, "hole_density_of_states_mass_mₑ": 17, "effective_density_of_valence_states_at_300_K_per_cm3": 1.7e+21, "valence_top_at": "zone-boundary point k = (0.5, 0.5, 0.5)", "distance_to_the_next_valence_band_eV": 1.06}, "structure": {"cell": {"a": 7.21, "c": 8.588}, "sites": [["Rb", "4d", 0, 0.5, 0.25], ["Se", "2a", 0, 0, 0], ["Cl", "8h", 0.2415, 0.2415, 0]], "relaxed_in": "r²SCAN+rVV10", "starting_structure": "a calculated one from the Alexandria database"}, "ground_state": {"method": "r²SCAN+rVV10", "program": "dft", "energy_above_hull_meV_per_atom": 44, "magnetic_order": "none"}, "run_times": {"this_property": ["r²SCAN+rVV10 single point with band energies (7 atoms, 75 k-points, bands at 36 k-points): 14 s on 4 vCPUs (Intel Xeon).", "r²SCAN+rVV10 single point with band energies, 4 runs (7 atoms, 75 k-points): from 8 s (bands at 199 k-points) to 15 s (bands at 320 k-points) on 16 vCPUs (Intel Xeon), summing to 50 s.", "BoltzTraP2, band interpolation and Boltzmann transport (7 atoms, 3 bands, 450 irreducible k-points): 6 s on 4 vCPUs (AMD EPYC).", "Together these used 15 vCPU-minutes."]}}